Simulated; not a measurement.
{"formula": "CuAl3P2Se2", "space_group": "P-4m2", "property": "point defect", "of": {"defect": "Co on Cu's site"}, "method": {"name": "HSE06 supercell at one k-point, with the atoms held where r²SCAN left them after a search in PBEsol, and corrected for its size", "program": "VASP 6.6.1, with our DFT code for the band gap and the permittivities, and pydefect 0.10.1 for the correction", "known_error": "Twelve levels of V to Ni in five semiconductors, none an oxide or halide, lay 0.2 eV too near the valence band on average and up to 0.75."}, "notes": ["Charges from +4 to −2 were calculated, in a supercell of 64 atoms whose images lie 11.0 Å apart. There, at one mean-value k-point, away from Γ, VASP relaxed 37 defect structures with PBEsol, and then, with r²SCAN, the best at each charge that the defect held. A relaxation stops, often at its first step in the second functional, once it is predicted to gain under 4 meV more in the first or 8 meV in the second, and that gain is counted. One that runs out of steps may have up to 50 meV left. The size correction (after Kumagai and Oba) uses a static permittivity of 9.1 to 9.2 by axis.", "VASP then ran HSE06 on four of the defect's structures and on the perfect cell, with the atoms held. Those are the states that were stable in r²SCAN or might become so, with any other spin that lay lowest in PBEsol but that neither of the two could hold, and the hybrid hasn't tested any other charge. The valence-band top is the perfect cell's highest level, moved by r²SCAN's step from its k-point to the true top, and the gap of 1.9 eV is HSE06's by our DFT code.", "Where Co has a partly filled d or f shell, its levels are less sure, since its structures and spins come from semilocal functionals, and a hybrid too can misplace such a shell.", "Only the nearest neighbours are listed, so longer bonds may be left out.", "The remaining notes are on the crystal's structure and ground state.", "r²SCAN puts Cu's and Ag's filled d levels too high, so such a compound's gap is typically 0.6 to 1.1 eV too narrow, and can close."], "structure": {"cell": {"a": 3.891, "c": 11.126}, "sites": [["Cu", "1a", 0, 0, 0], ["Al", "1d", 0, 0, 0.5], ["Al", "2f", 0.5, 0.5, 0.2558], ["P", "2g", 0, 0.5, 0.3773], ["Se", "2g", 0, 0.5, 0.8731]], "relaxed_in": "r²SCAN", "starting_structure": "a calculated one, made by putting other elements into a structure from the Materials Project or the Crystallography Open Database and relaxing it with the learned potential PET-OMat"}, "values": {"host_band_gap_eV": 1.91, "stable_charges": [1, 0], "transition_levels": [{"charges": "+1/0", "above_valence_band_eV": 1.09, "below_conduction_band_eV": 0.82}]}, "ground_state": {"method": "r²SCAN", "program": "our DFT code", "energy_above_hull_meV_per_atom": 6, "magnetic_order": "none"}, "notes_on_the_results": {"notes": ["As the Fermi level rises through the gap, the defect's charge goes from +1 to 0. (+1/0) lies 1.09 eV above the valence-band top and 0.82 eV below the conduction-band bottom. No negative state was found to be stable in the gap.", "Counting from the valence-band top, the study from r²SCAN's energies, in the same gap, has (+1/0) at 1.05 eV.", "At a charge of +1, with three unpaired electrons and 92% of the atoms' spin on one Co, it has 4 Se at 2.41 Å, where Cu had 4 Se at 2.40 Å. At a charge of 0, with two unpaired electrons and 97% of the atoms' spin on one Co, it has 4 Se at 2.38 to 2.45 Å, where Cu had 4 Se at 2.40 Å.", "In HSE06 some of the charge is in a band at a charge of +2 and −2, so those are left out."]}, "run_times": {"this_property": ["Our DFT code, r²SCAN single point (8 atoms, 50 k-points): 7 s on 4 vCPUs (AMD EPYC).", "Our DFT code, HSE06 single point with band energies (8 atoms, 147 k-points, bands at 3 k-points): 71 s on 16 vCPUs (AMD EPYC).", "Our DFT code, r²SCAN single point with band energies (8 atoms, 128 k-points, bands at 4 k-points): 8 s on 4 vCPUs (AMD EPYC).", "Our DFT code, r²SCAN DFPT Γ-point phonons, permittivity and Born charges with their ground state (8 atoms, 128 k-points, further k-points of its own for the field's response): 35 s on 16 vCPUs (AMD EPYC).", "pydefect, finite-size charge corrections, 41 runs: 2 to 3 s each on 4 vCPUs, summing to 91 s.", "Its runs, timed or not, include those on the perfect crystal, and the semilocal search for the defect's structures."]}}